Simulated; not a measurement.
{"formula": "Rb2BrF", "space_group": "P4/nmm", "property": "band gap", "method": {"name": "HSE06, without phonons or spin–orbit coupling, but for the values that name the coupling", "program": "dft"}, "notes": ["The change that spin–orbit coupling makes to the gap is from HSE06 made self-consistent with it."], "structure": {"origin_choice": 2, "cell": {"a": 5.043, "c": 9.942}, "sites": [["Rb", "2a", 0.75, 0.25, 0], ["Rb", "2c", 0.25, 0.25, 0.3504], ["Br", "2c", 0.25, 0.25, 0.698], ["F", "2c", 0.25, 0.25, 0.092]], "relaxed_in": "r²SCAN+rVV10", "starting_structure": "a calculated one from the Alexandria database"}, "values": {"band_gap_eV": 5.57, "gap_type": "direct", "valence_top_at": "Γ", "conduction_bottom_at": "Γ", "least_direct_gap_eV": 5.57, "band_gap_with_spin_orbit_eV": 5.41, "least_direct_gap_with_spin_orbit_eV": 5.41}, "ground_state": {"method": "r²SCAN+rVV10", "program": "dft", "energy_above_hull_meV_per_atom": 30, "band_gap_eV": 4.87, "magnetic_order": "none"}, "notes_on_the_results": {"on_the_method": {"known_error": "In our tests on ten ionic halides to which it gave 4 to 6 eV, HSE06 was 1.1 to 2.6 eV narrower than the measured band gap."}}, "run_times": {"this_property": ["HSE06 single point with band energies (8 atoms, 18 k-points, bands at 4 k-points): 22 s on 16 vCPUs (Intel Xeon).", "r²SCAN+SOC single point with band energies (8 atoms, 32 k-points, with a search for the band edges over many further k-points): 5 s on 16 vCPUs (AMD EPYC).", "HSE06+SOC single point (8 atoms, 18 k-points): 27 s on 16 vCPUs (Intel Xeon).", "r²SCAN single point, 2 runs (8 atoms): 5 s (144 k-points) and 6 s (75 k-points) on 4 vCPUs.", "r²SCAN single point with band energies, 2 runs (8 atoms, 75 k-points): 6 s (bands at 3 k-points) and 10 s (bands at 43 k-points) on 4 vCPUs (Intel Xeon).", "Together these used 16 vCPU-minutes."]}}